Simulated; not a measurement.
{"material": "amorphous As₁₄Te₈₆", "family": "selector and phase-change alloys", "design": {"base": "Te", "second": "As", "second_percent": 14, "third": null, "third_percent": 0, "fourth": null, "fourth_percent": 0}, "nominal_atomic_percent": {"As": 14.0, "Te": 86.0}, "method": "One cell of this glass, which learned potentials quenched from the melt and DFT then relaxed. One cell's values scatter about the glass's. The melts were cooled under a load, which was chosen to bring six trial glasses near their measured densities. So fast a quench leaves more disorder than a real glass has, and the composition may really crystallise or unmix. VASP then calculated the cells in r²SCAN+rVV10 at one k-point, without spin. A cell counts as relaxed if no force is over 0.15 eV/Å. A learned potential proposes how the ions follow a strain or a field, and directions in which it slides are pinned. That can leave one cell's modulus a fifth too high. The moduli are Voigt's averages, an upper bound. Neighbours are counted within 0.4 Å of the sum of their covalent radii but not across four-membered rings, and their means are over the atoms. The mean bond length averages each kind of bond's median. The formation energy is from the elements' crystals and molecules, whose runs had their own cutoff and k-meshes, with no correction. The electrons' responses are plain r²SCAN's. The spectrum is of independent electrons on a finer mesh, with the empty bands raised by HSE06's shift. Tauc's line is fitted where α is 100,000 to 400,000 per cm. The index is at 1550 nm, from that spectrum alone. The index leaves out the defects' absorption, below the Tauc gap or under 0.25 eV in r²SCAN. A nearly gapless cell's index can be a fifth from the others'.", "check_against_measurements": {"summary": "Against measurements on chalcogenide films and glasses, this method's mean error, and its root-mean-square error in a change, were: density 3% low and 4% (32 cases, and 1 with no value); Young's modulus 14% low and 20% (32 cases); index 7% high and 11% (18 cases); dielectric constant κ 4% high and 24% (8 cases, and 2 with no value); Tauc gap 22% low and 29% (27 cases). Over amorphous materials of all sorts, they were 1% high and 2% for 50 bond lengths, and 1% high and 13% for 53 coordination numbers. Between like materials the Tauc gap did no better than predicting no change. There were too few cases to judge dielectric constant κ. No formation energy or thermal conductivity was compared.", "properties": {"density": {"bar": "met", "least_change_taken_as_resolved": "10%"}, "Young's modulus": {"bar": "missed, with an error in a change of 20%, against a bar of 13% and 44% for predicting no change", "least_change_taken_as_resolved": "22%"}, "refractive index": {"bar": "missed, with an error in a change of 11%, against a bar of 3.5% and 22% for predicting no change", "least_change_taken_as_resolved": "13%"}, "mean bond length": {"bar": "missed, with an error in a change of 2.7% among films, against a bar of 2% and 22% for predicting no change", "least_change_taken_as_resolved": "4%"}, "mean coordination number": {"bar": "missed, with an error in a change of 13% (15% among films), against a bar of 10% and 69% for predicting no change", "least_change_taken_as_resolved": "17%"}}, "failed": {"Tauc gap, between like materials": "an error in a change of 29%, against a bar of 9% and 24% for predicting no change"}}, "atoms_in_the_cell": {"As": 14, "Te": 86}, "density_g_per_cm3": 5.622, "youngs_modulus_gpa": 16.672, "mean_coordination": 2.34, "mean_bond_length_angstrom": 2.798, "formation_energy_ev_per_atom": 0.132, "bulk_modulus_gpa": 16.522, "shear_modulus_gpa": 6.259, "failures": [], "structure_from_the_learned_potential": {"cubic_cell_side_angstrom": 15.035, "positions_angstrom": {"As": [[10.376, 3.902, 5.089], [2.795, 3.369, 14.708], [2.262, 8.123, 0.293], [9.623, 4.924, 13.183], [12.737, 0.383, 5.749], [6.882, 1.918, 0.268], [4.056, 9.266, 7.008], [5.684, 4.616, 12.375], [4.003, 5.358, 10.667], [10.193, 9.322, 11.195], [4.126, 1.265, 11.242], [4.374, 9.918, 3.285], [10.448, 1.19, 1.794], [6.104, 11.876, 14.593]], "Te": [[2.595, 10.573, 5.215], [0.958, 14.391, 11.217], [2.276, 13.416, 3.171], [6.536, 2.371, 11.277], [0.162, 14.398, 8.41], [9.39, 3.621, 1.909], [0.826, 11.66, 11.729], [10.99, 10.697, 1.276], [11.04, 8.528, 8.824], [7.909, 0.274, 2.052], [0.781, 2.613, 13.092], [11.057, 9.735, 5.119], [4.682, 0.427, 6.751], [12.555, 12.412, 11.32], [15.0, 5.64, 9.936], [7.678, 6.25, 0.936], [8.339, 11.679, 2.25], [14.501, 12.431, 0.17], [7.462, 9.939, 13.489], [10.539, 8.378, 2.787], [6.797, 10.948, 10.909], [12.836, 2.405, 10.645], [4.897, 0.228, 14.649], [2.461, 1.335, 1.397], [0.758, 5.683, 12.789], [0.539, 2.914, 6.658], [12.227, 14.976, 9.465], [11.361, 5.536, 11.294], [9.884, 7.24, 14.532], [0.066, 8.194, 7.037], [11.772, 4.755, 0.54], [6.445, 8.5, 9.446], [7.74, 6.06, 11.621], [0.484, 7.282, 3.699], [9.93, 1.468, 13.176], [13.345, 5.727, 7.171], [3.52, 2.377, 8.943], [8.956, 11.622, 4.944], [3.497, 7.503, 2.543], [7.087, 9.084, 1.632], [14.374, 8.416, 9.767], [11.366, 3.397, 7.575], [14.982, 10.009, 3.201], [3.989, 4.349, 5.271], [13.305, 2.436, 0.876], [7.844, 2.969, 5.098], [14.878, 11.76, 7.581], [5.951, 8.833, 5.134], [13.568, 3.241, 3.702], [1.102, 14.988, 14.291], [4.993, 13.564, 2.843], [5.512, 3.793, 1.556], [9.754, 11.968, 10.819], [4.501, 7.531, 14.146], [7.389, 2.346, 7.75], [2.49, 10.899, 0.567], [10.401, 0.478, 4.417], [4.748, 2.151, 3.756], [3.749, 7.908, 11.505], [10.758, 12.328, 7.818], [7.085, 13.958, 13.302], [9.36, 4.565, 9.324], [2.844, 6.927, 7.501], [12.841, 6.271, 4.405], [1.338, 4.156, 4.051], [13.735, 9.68, 0.68], [12.452, 9.773, 12.419], [6.815, 5.725, 5.042], [9.606, 6.38, 5.427], [14.339, 0.376, 3.673], [5.956, 13.257, 5.394], [5.191, 13.867, 10.64], [0.653, 2.447, 9.635], [9.438, 0.306, 10.25], [2.169, 10.813, 9.398], [13.321, 6.526, 13.688], [8.504, 9.056, 7.666], [11.969, 13.685, 0.417], [1.765, 0.493, 5.357], [3.807, 11.641, 13.288], [12.518, 0.658, 13.435], [5.43, 5.723, 8.447], [1.352, 5.171, 0.875], [12.718, 12.766, 5.668], [8.921, 14.574, 7.534], [3.682, 13.049, 8.415]]}}, "structure_relaxed_by_dft": {"cubic_cell_side_angstrom": 15.257, "positions_angstrom": {"As": [[10.671, 4.15, 5.107], [2.78, 3.839, 14.635], [2.285, 7.81, 0.454], [9.631, 5.08, 13.344], [12.968, 0.395, 5.808], [7.023, 1.972, 0.368], [4.087, 9.45, 7.135], [5.885, 4.495, 12.39], [4.096, 5.237, 10.776], [10.29, 9.6, 11.659], [4.25, 1.285, 11.194], [4.261, 9.959, 3.408], [10.483, 1.221, 1.959], [6.16, 12.249, 14.769]], "Te": [[2.537, 10.655, 5.318], [1.035, 14.731, 11.296], [2.244, 13.243, 2.722], [6.749, 2.233, 11.24], [0.282, 14.74, 8.506], [9.516, 3.694, 2.05], [0.827, 12.012, 11.888], [11.307, 10.53, 1.157], [10.592, 8.491, 9.226], [8.027, 0.196, 2.05], [0.889, 2.689, 13.195], [11.221, 9.971, 5.378], [5.076, 0.343, 7.0], [12.915, 12.507, 11.339], [15.025, 5.801, 9.98], [8.009, 6.829, 1.392], [8.522, 11.513, 2.354], [14.819, 12.615, 0.198], [7.321, 10.211, 13.598], [10.757, 8.505, 3.13], [6.982, 11.242, 11.016], [13.232, 2.356, 10.687], [5.102, 0.392, 14.669], [3.041, 1.896, 1.133], [0.725, 6.052, 12.579], [0.069, 3.029, 6.691], [12.504, 15.158, 9.582], [11.64, 5.785, 11.766], [9.994, 7.322, 14.757], [0.101, 8.572, 6.941], [11.889, 4.549, 0.586], [6.217, 8.773, 9.763], [7.787, 6.147, 11.711], [0.499, 7.228, 3.744], [10.3, 1.612, 13.416], [13.297, 6.647, 7.164], [3.737, 2.41, 8.887], [9.009, 11.774, 5.05], [3.607, 7.476, 2.718], [6.819, 9.35, 1.551], [14.345, 8.561, 9.665], [11.603, 3.636, 7.541], [15.214, 9.889, 2.984], [4.093, 4.273, 5.684], [13.547, 2.368, 0.938], [8.162, 3.026, 5.232], [15.031, 12.058, 7.635], [5.914, 8.949, 5.245], [13.907, 3.26, 3.965], [1.148, 0.229, 14.602], [4.956, 13.892, 2.781], [5.441, 3.527, 1.843], [10.048, 12.205, 11.201], [4.52, 7.337, 14.413], [7.492, 2.604, 8.085], [2.531, 11.071, 0.461], [10.559, 0.579, 4.589], [5.113, 1.951, 4.563], [3.693, 7.755, 11.806], [10.781, 12.54, 8.058], [7.31, 14.224, 13.46], [9.406, 4.527, 8.982], [2.92, 7.091, 7.65], [13.178, 6.077, 4.352], [1.547, 4.002, 4.434], [13.985, 9.79, 0.393], [12.86, 9.815, 12.375], [7.022, 5.692, 5.129], [9.664, 6.578, 5.545], [14.534, 0.196, 3.672], [5.937, 13.322, 5.293], [5.318, 14.016, 10.799], [0.677, 2.493, 9.637], [9.767, 0.403, 10.468], [2.173, 10.992, 9.61], [13.462, 6.301, 13.878], [8.289, 9.327, 7.957], [12.172, 13.692, 0.304], [1.673, 15.109, 4.956], [3.809, 12.215, 13.529], [12.779, 0.677, 13.822], [5.432, 5.971, 8.632], [1.157, 5.356, 0.809], [12.822, 12.975, 5.888], [9.019, 14.691, 7.849], [3.753, 13.096, 8.614]]}}, "run_times": ["melt and quench on a learned NEP in LAMMPS, and an anneal on PET-MAD-S 1.6, 6 runs (100 atoms): 913 to 1,168 s each on 4 vCPUs (AMD EPYC).", "r²SCAN+rVV10 relaxation in VASP, 6 runs (100 atoms): 1,782 to 6,401 s each on 16 vCPUs (AMD EPYC).", "a step, with no result, 4 runs: 67 to 135 s each on 16 vCPUs (AMD EPYC, Intel Xeon).", "r²SCAN+rVV10 elastic constants in VASP, 6 runs (100 atoms): 1,201 to 7,355 s each on 16 vCPUs (AMD EPYC, Intel Xeon).", "HSE06 levels in VASP, 4 runs (100 atoms): 230 to 396 s each on 16 vCPUs (AMD EPYC).", "r²SCAN optical spectrum in VASP, 4 runs (100 atoms): 475 to 931 s each on 16 vCPUs (AMD EPYC, Intel Xeon)."]}